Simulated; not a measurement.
{"formula": "Na2Te2O5", "space_group": "C2/c", "property": "point defect", "of": {"defect": "Mg on Na's site", "site": ["Na", "8f", 0.0511, 0.0174, 0.4111]}, "method": {"name": "HSE06 supercell at one k-point, with the atoms held where r²SCAN left them after a search in PBEsol, and corrected for its size", "program": "VASP 6.6.1, with our DFT code for the band gap and the permittivities, and pydefect 0.10.1 for the correction"}, "notes": ["This Mg has its usual valence at a charge of +1, so at −1 the last electrons may be trapped on the host's atoms beside it, or lie in its own 3s shell. Only the nearest neighbours are listed, so longer bonds may be left out.", "The remaining notes are on the crystal's structure and ground state.", "The gap in r²SCAN is typically 20 to 30% too narrow, by our tests."], "caution": "Some of these results are doubtful; see the notes after them.", "structure": {"cell": {"a": 23.513, "b": 4.894, "c": 9.741, "beta": 102.63}, "sites": [["Na", "8f", 0.0511, 0.0174, 0.4111], ["Na", "8f", 0.1709, 0.0068, 0.706], ["Te", "8f", 0.06, 0.4954, 0.1779], ["Te", "8f", 0.1896, 0.4114, 0.4537], ["O", "8f", 0.046, 0.47, 0.861], ["O", "8f", 0.0523, 0.1194, 0.1549], ["O", "8f", 0.1459, 0.4958, 0.248], ["O", "8f", 0.1475, 0.0989, 0.4621], ["O", "8f", 0.2469, 0.252, 0.3654]], "relaxed_in": "r²SCAN", "starting_structure": "a measured one from the Crystallography Open Database"}, "values": {"host_band_gap_eV": 4.09, "stable_charges": null, "transition_levels": [{"charges": "+1/-1", "above_valence_band_eV": null, "below_conduction_band_eV": null}]}, "ground_state": {"method": "r²SCAN", "program": "our DFT code", "energy_above_hull_meV_per_atom": 0, "magnetic_order": "none"}, "notes_on_the_results": {"notes": ["Charges from +1 to −1 were calculated, in a supercell of 72 atoms whose images lie 9.8 Å apart. There, at one mean-value k-point, away from Γ, VASP relaxed 13 defect structures with PBEsol, and then, with r²SCAN, the best at each charge that the defect held. A relaxation stops, often at its first step in the second functional, once it is predicted to gain under 4 meV more in the first or 8 meV in the second, and that gain is counted. One that runs out of steps may have up to 50 meV left. The size correction (after Kumagai and Oba) uses a static permittivity of 6 to 40 by axis. Of two sites it is on the one that is lowest at a charge of +1, by 0.43 eV in PBEsol. Its other charges were started only there, and on another site its levels may differ.", "VASP then ran HSE06 on three of the defect's structures and on the perfect cell, with the atoms held. Those are the states that were stable in r²SCAN or might become so, and the hybrid hasn't tested any other charge. The valence-band top is the perfect cell's highest level, moved by r²SCAN's step from its k-point to the true top, and the gap of 4.1 eV is HSE06's by our DFT code. These values leave out spin–orbit coupling, which narrows the ground state's gap by 0.04 eV.", "As the Fermi level rises through the gap, the defect's charge seems to go from +1 to −1. (+1/−1) isn't settled: at a charge of 0, the study in r²SCAN, with self-interaction taken out, traps its electron, and the hybrid binds it less than that study does, and by under 0.6 eV if at all, on a structure from that study. Whatever that state's energy, the charges +1 and −1 cross 3.08 eV above the valence-band top and 1.01 eV below the conduction-band bottom, so the donor level is at least that deep. The charge of −1 may not be stable at all, since the state at a charge of 0 may lie lower.", "Counting from the valence-band top, the study from r²SCAN's energies, in the same gap, has (+1/0) at 2.91 eV; (0/−1) at 3.09 eV. That study's energy at a charge of 0 isn't plain r²SCAN's, whose self-interaction tends to spread a carrier. The trapped electron's energy is taken from its orbital, as calculated in the same structure without that carrier.", "At a charge of +1, it has 6 O at 2.04 to 2.54 Å, where Na had 6 O at 2.25 to 2.55 Å. At a charge of −1, it has 5 O at 2.05 to 2.13 Å, where Na had 6 O at 2.25 to 2.55 Å (of which 1 O is now 2.71 Å away), and one O atom has moved 1.3 Å off its site.", "With self-interaction taken out, the study in r²SCAN traps an electron 1.18 eV from the conduction-band bottom, at a charge of 0. Methods can differ by half an eV or more on such a carrier, even on one structure.", "These further numbers aren't settled. A state at a charge of 0 isn't counted, since a carrier is bound less than in r²SCAN with its self-interaction taken out. If it is counted, then by HSE06's own states, at +1, 0 and −1, the metastable (+1/0) lies 0.47 eV below the conduction-band bottom.", "HSE06 often makes so wide a gap too narrow, by a few tenths of an eV or, in the widest, by over 2 eV, so levels may lie further from one edge or both than is given, and one just inside the true gap may be missed."], "on_the_method": {"known_error": "Twenty donors' levels were 0.13 eV from measured ones on average, but the eight deeper than 0.1 eV were 0.3 off and the worst 1.2."}}, "run_times": {"this_property": ["Our DFT code, r²SCAN single point (36 atoms, 25 k-points): 34 s on 4 vCPUs (Intel Xeon Platinum 8259CL).", "Our DFT code, HSE06 single point with band energies (36 atoms, 10 k-points, bands at 4 k-points): 4.7 min on 16 vCPUs (Intel Xeon).", "Our DFT code, r²SCAN single point with band energies (36 atoms, 36 k-points, bands at 4 k-points): 36 s on 4 vCPUs (Intel Xeon 6975P-C).", "Our DFT code, r²SCAN DFPT Γ-point phonons, permittivity and Born charges with their ground state (36 atoms, 25 k-points, further k-points of its own for the field's response): 8 s on one H100 GPU.", "pydefect, finite-size charge corrections, 22 runs: 2 to 4 s each on 4 vCPUs, summing to 65 s.", "Its runs, timed or not, include those on the perfect crystal, and the semilocal search for the defect's structures."]}}